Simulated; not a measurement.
{"formula": "CaIrBi2", "space_group": "P4/nmm", "property": "relaxed structure and formation energy", "method": {"name": "r²SCAN+rVV10", "program": "dft"}, "notes": ["A learned potential took the relaxation's first steps, and DFT finished it. No distortion of lower symmetry was looked for, except any that an order of spins or orbitals brings, so the crystal may be unstable against one.", "The values with spin–orbit coupling rest on a further run, with no atom moved. All the others leave it out. In our tests on four compounds of Pb, formation energies lay 0.12 eV per atom below measured enthalpies on average without the coupling, and 0.03 below with it.", "The hull is built from a list of measured and predicted phases of these elements, in the same method. Most of those were relaxed by a learned potential and then loosely by DFT, which in a few left the potential's cell as it was.", "In our tests the cohesive energies of 22 transition metals missed by 0.4 eV per atom on average, and a compound carries its elements' errors in proportion.", "Without spin–orbit coupling, which lowers free atoms of Tl, Pb, Bi and Po, the cohesive energy is too high.", "The states at the Fermi level are averaged over about 0.1 eV.", "A label such as Bi1 counts that element's sites, in the structure's order.", "The formation energy is relative to fcc Ca, fcc Ir and rhombohedral Bi.", "Our list of phases has no other structure of this formula, so none was compared."], "structure": {"origin_choice": 2, "cell": {"a": 4.496, "c": 9.801}, "sites": [["Ca", "2c", 0.25, 0.25, 0.2359], ["Ir", "2a", 0.75, 0.25, 0], ["Bi", "2b", 0.75, 0.25, 0.5], ["Bi", "2c", 0.25, 0.25, 0.8373]], "relaxed_in": "r²SCAN+rVV10", "before_relaxation": {"source": "a calculated one from the Alexandria database", "space_group": "P4/nmm", "origin_choice": 2, "cell": {"a": 4.55, "c": 9.923}, "sites": [["Ca", "2c", 0.25, 0.25, 0.2301], ["Ir", "2a", 0.75, 0.25, 0], ["Bi", "2b", 0.75, 0.25, 0.5], ["Bi", "2c", 0.25, 0.25, 0.8364]]}}, "values": {"formation_energy_eV_per_atom": -0.4, "energy_above_hull_meV_per_atom": 92, "cohesive_energy_eV_per_atom": 4.13, "band_gap_eV": 0.0, "states_at_fermi_level_per_eV_per_atom": 0.46, "unenhanced_sommerfeld_coefficient_mJ_per_K2_per_mol_of_atoms": 1.09, "density_g_per_cm3": 10.9, "volume_Å3_per_atom": 24.76, "magnetic_order": "none", "formation_energy_with_spin_orbit_eV_per_atom": -0.357, "band_gap_with_spin_orbit_eV": 0.0, "states_at_fermi_level_with_spin_orbit_per_eV_per_atom": 0.45, "dimensions_of_bonding": 3, "is_polar": false, "nearest_neighbours_Å": {"Ir–Bi": 2.76, "Bi–Bi": 3.18, "Ca–Ir": 3.22}, "neighbours": {"Ca": "4 Ir at 3.22 Å and 8 Bi (4 at 3.26 and 4 at 3.43 Å) [1 more Bi at 3.91 Å]", "Ir": "4 Bi at 2.76 Å, 4 Ir at 3.18 Å and 4 Ca at 3.22 Å", "Bi1": "4 Bi at 3.18 Å and 4 Ca at 3.43 Å", "Bi2": "4 Ir at 2.76 Å and 4 Ca at 3.26 Å [1 more Ca at 3.91 Å]"}, "lowest_mixture_of_other_formulas": [{"formula": "Ca11Bi10", "space_group": "I4/mmm", "share_of_atoms": 0.477, "formation_energy_eV_per_atom": -0.98, "structure_is_from": "the Materials Project"}, {"formula": "IrBi2", "space_group": "P2_1/c", "share_of_atoms": 0.409, "formation_energy_eV_per_atom": -0.06, "structure_is_from": "the Materials Project"}, {"formula": "Ir", "share_of_atoms": 0.114}], "energy_above_that_mixture_meV_per_atom": 92}, "notes_on_the_results": {"notes": ["No lower state came from starting with parallel or opposed spins."], "on_the_method": {"known_error": "On compounds with a large volume per atom in our tests, it missed measured formation enthalpies by 0.06 eV per atom and volumes by 1.7% on average. Its competing phases and elements may have used any of our builds. Put on one zero, their energies agreed within 0.13 meV per atom in nine of ten, but about one magnetic run in fifty ended in another state."}}, "run_times": {"relaxation_and_ground_state": ["The learned potential PET-MAD, first guess at the structure, which DFT may not use (8 atoms): 10 s on 4 vCPUs (Intel Xeon).", "r²SCAN+rVV10 single point, 8 runs (8 atoms): from 10 s (192 k-points, light settings) to 34 s (192 k-points, spin-polarised, light settings) on 4 vCPUs (Intel Xeon), summing to 2.9 min.", "r²SCAN+rVV10 single point, 3 runs (16 atoms, spin-polarised, light settings): from 6 s (98 k-points) to 42 s (96 k-points) on 16 vCPUs, summing to 73 s.", "r²SCAN+rVV10 relaxation, 2 runs (8 atoms): 6 s (192 k-points, 6 steps) and 8 s (432 k-points, 5 steps) on 16 vCPUs (AMD EPYC).", "r²SCAN+rVV10 single point with band energies (8 atoms, 216 k-points, bands at 115 k-points): 6 s on 16 vCPUs (AMD EPYC).", "r²SCAN+rVV10 single point with density of states (8 atoms, 147 k-points, 1,176-point k-mesh for the density of states): 5 s on 16 vCPUs (AMD EPYC).", "r²SCAN+rVV10+SOC single point with density of states (8 atoms, 147 k-points, 1,176-point k-mesh for the density of states): 39 s on 16 vCPUs (Intel Xeon).", "Together these used 49 vCPU-minutes."]}}